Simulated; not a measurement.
{"formula": "CaHf4Pd5", "space_group": "P4/mmm", "property": "Bader charges", "method": {"name": "r²SCAN, with Bader's analysis of the density", "program": "our DFT code", "known_error": "In our tests on over 100 crystals, our DFT code's and VASP's mean charges of an element differed by 0.01 e in the median, and by about 0.3 e at most, in perchlorates, where our DFT code's match a calculation with all the electrons."}, "notes": ["Sites are numbered by element in the order of the structure's list, and are given only where an element's atoms differ by 0.05 e or more.", "A Bader charge is not an oxidation state: in a salt it's usually smaller, and in an alloy it also counts how the atoms share the space.", "Our own script averages the atoms' charges, and gives any maximum of the density on a bond between two like atoms of a non-metal or metalloid to those atoms.", "Electrons between the atoms, as in an electride, count as an atom's unless the density has a maximum there.", "The values leave out spin–orbit coupling."], "values": {"mean_charges_e": {"Ca": 1.33, "Hf": 1.63, "Pd": -1.57}, "charges_of_unlike_sites_e": {"Hf1": 1.66, "Hf2": 1.59, "Pd1": -1.6, "Pd2": -1.61, "Pd3": -1.51}, "mean_basin_volumes_Å3": {"Ca": 14.5, "Hf": 14.1, "Pd": 23.9}}, "structure": {"cell": {"a": 3.36, "c": 16.855}, "sites": [["Ca", "1a", 0, 0, 0], ["Hf", "2g", 0, 0, 0.21], ["Hf", "2g", 0, 0, 0.4051], ["Pd", "1d", 0.5, 0.5, 0.5], ["Pd", "2h", 0.5, 0.5, 0.1293], ["Pd", "2h", 0.5, 0.5, 0.3102]], "relaxed_in": "r²SCAN", "starting_structure": "a calculated one from the Alexandria database"}, "ground_state": {"method": "r²SCAN", "program": "our DFT code", "energy_above_hull_meV_per_atom": 53, "magnetic_order": "none"}, "run_times": {"this_property": ["Our DFT code, r²SCAN single point with Bader charges (10 atoms, 484 k-points): 50 s on 4 vCPUs (Intel Xeon)."]}}